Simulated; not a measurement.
{"formula": "Ca2OsO6", "space_group": "P4_2/mnm", "property": "lattice thermal conductivity", "of": {"temperature_K": 300}, "method": {"name": "the phonons' Boltzmann equation by relaxation times, with three-phonon and isotope scattering, and wave-like tunnelling between branches, on forces from r²SCAN", "program": "The DFT code and phono3py 4.13, with our own scripts for the force constants", "known_error": "In our tests near 300 K, some in PBEsol, crystals that were too anharmonic for this method or had imaginary modes came out at 0.3 to 4 times the measured value."}, "notes": ["The crystal is taken as perfectly ordered, and any mixing of its elements on one kind of site, as in a solid solution, would usually lower the conductivity, and greatly if their masses differ widely.", "An element's sites are numbered in the order in which the structure lists them.", "The values leave out spin–orbit coupling.", "The remaining notes are on the crystal's structure and ground state.", "The gap in r²SCAN is typically 20 to 30% too narrow, by our tests."], "caution": "Some of these results are doubtful; see the notes after them.", "values": {"conductivity_W_per_m_K": null}, "structure": {"cell": {"a": 5, "c": 9.883}, "sites": [["Ca", "4e", 0, 0, 0.3319], ["Os", "2a", 0, 0, 0], ["O", "4f", 0.2605, 0.2605, 0], ["O", "8j", 0.3194, 0.3194, 0.3649]], "relaxed_in": "r²SCAN", "starting_structure": "a calculated one from the Open Quantum Materials Database"}, "ground_state": {"method": "r²SCAN", "program": "dft", "energy_above_hull_meV_per_atom": 0, "magnetic_order": "none"}, "notes_on_the_results": {"notes": ["The conductivity isn't settled, since the fitted force constants give imaginary phonons, among them one of 0.9i cm⁻¹ at M (in the Brillouin zone of P4_2/mnm), with 51% of its kinetic energy on O (31% on O2 and 20% on O1) and 49% on Ca, which may be the fit's error or a real instability.", "With the imaginary modes simply left out, phono3py gives 4.0 W/(m K) at 300 K, as a mean over directions, with principal values from 3.2 to 4.3. That is by relaxation times and tunnelling, and without four-phonon scattering. It may be far off, and counts as no value. In our test in DFT, five real crystals with modes of up to 110i cm⁻¹ came out at 0.3 to 1.9 times their measured conductivities.", "A separate calculation of its harmonic spectrum, by frozen waves, found no imaginary mode at its own wavevectors."]}, "run_times": {"this_property": ["Drawing of randomly displaced supercells: 2 s on 4 vCPUs (Intel Xeon).", "r²SCAN single point, 11 runs: from 6 s (54 atoms, 12 k-points) to 23 s (90 atoms, 12 k-points) on 16 vCPUs, summing to 2.6 min.", "r²SCAN single point, 56 runs: from 19 s (54 atoms, 12 k-points) to 2.0 min (90 atoms, 8 k-points) on 4 vCPUs, summing to 46 min.", "r²SCAN single point, 3 runs: from 3 s (72 atoms, 2×2×2 k-mesh) to 4 s (90 atoms, 2×2×2 k-mesh) on one H100 GPU, summing to 10 s.", "r²SCAN DFPT permittivity and Born charges with their ground state (18 atoms, 100 k-points, further k-points of its own for the field's response): 5 s on one H100 GPU.", "phono3py, harmonic phonons, after a fit of force constants to given forces (18 atoms, 405 q-points): 28 s on 16 vCPUs (AMD EPYC).", "phono3py, phonon Boltzmann transport by relaxation times with three-phonon scattering, after a fit of force constants to given forces (18 atoms, 405 q-points): 73 s on 16 vCPUs (AMD EPYC).", "Together these used 4.2 vCPU-hours and 15 s of an H100."]}}